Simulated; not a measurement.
{"formula": "Ni", "space_group": "Fm-3m", "property": "sound speeds, the Debye temperature, and rough estimates of the thermal conductivity", "method": {"name": "Christoffel's equation for sound, starting from the crystal as relaxed in vdW-DF-cx", "program": "VASP 6.6.1", "run_in": "vdW-DF-cx", "by_quantity": ["Debye temperature, longitudinal speed of sound, transverse speed of sound: vdW-DF-cx, from the elastic constants"], "in_general": "The elastic constants, from strained cells in the ground state's own method, give the speeds and the Debye temperature. Cahill's model gives the conductivity of a glass, and Slack's formula a rough one for the crystal, with no scattering calculated and the anharmonicity guessed from Poisson's ratio. In our test on 51 measured crystals, with r²SCAN's elastic constants, Slack's was typically off by a factor of 2.6, either way. The ground state's own program gives the stresses. Our own scripts fit the elastic constants to them, and apply the published formulas."}, "structure": {"cell": {"a": 3.473}, "sites": [["Ni", "4a", 0, 0, 0]], "relaxed_in": "vdW-DF-cx", "starting_structure": "a measured one from the Crystallography Open Database"}, "values": {"longitudinal_sound_speed_of_a_polycrystal_in_km/s": 6.23, "shear_sound_speed_of_a_polycrystal_in_km/s": 3.37, "Debye_mean_of_the_sound_speeds_in_km/s": 3.72, "highest_sound_speed_in_any_direction_in_km/s": 6.67, "lowest_sound_speed_in_any_direction_in_km/s": 2.66, "acoustic_impedance_of_a_polycrystal_in_MRayl": 57.9, "Debye_temperature_from_the_elastic_constants_in_K": 506, "least_lattice_thermal_conductivity_at_300_K_by_Cahill's_model_in_W/(m_K)": 1.25, "lattice_thermal_conductivity_at_300_K_by_Slack's_formula_in_W/(m_K)": null}, "notes_on_the_results": {"notes": ["Sound, from the elastic constants by VASP's vdW-DF-cx: in a polycrystal 6.23 km/s lengthwise and 3.37 in shear, from a bulk modulus of 220 GPa, a shear modulus of 106 GPa and a density of 9.31 g/cm³. Its acoustic impedance is 57.9 MRayl.", "The three waves' speeds in km/s are 5.75, 3.95 and 3.95 along a. Over all directions they range from 2.66 to 6.67.", "Debye temperature: 506 K, from a mean speed of 3.72 km/s, which is over the single crystal's directions and weights the slowest waves most.", "Cahill's model gives 1.25 W/(m K) at 300 K for the conductivity that its lattice would have as a glass, which is roughly the least that it could have.", "In vdW-DF-cx it is a metal, whose electrons carry and scatter heat, so Slack's estimate is left out."]}, "run_times": {"this_calculation": ["The learned potential PET-OMat, finite-difference Hessian to precondition DFT's relaxation, 3 runs (1 atom): 1 s each on 4 vCPUs (Intel Xeon), summing to 3 s.", "VASP, vdW-DF-cx relaxation in a fixed cell for the elastic constants, 3 runs (1 atom, 33×33×33 k-mesh, spin-polarised, 1 step): 22 s to 3.7 min each on 16 vCPUs (AMD EPYC), summing to 5.7 min.", "Together these used 92 vCPU-minutes."]}}